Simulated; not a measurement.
{"formula": "Ba2PdPt3As4", "space_group": "P-4m2", "property": "Bader charges", "method": {"name": "r²SCAN, with Bader's analysis of the density", "program": "our DFT code", "known_error": "In our tests on over 100 crystals, our DFT code's and VASP's mean charges of an element differed by 0.01 e in the median, and by about 0.3 e at most, in perchlorates, where our DFT code's match a calculation with all the electrons."}, "notes": ["Sites are numbered by element in the order of the structure's list, and are given only where an element's atoms differ by 0.05 e or more.", "A Bader charge is not an oxidation state: in a salt it's usually smaller, and in an alloy it also counts how the atoms share the space.", "Our own script averages the atoms' charges, and gives any maximum of the density on a bond between two like atoms of a non-metal or metalloid to those atoms.", "Electrons between the atoms, as in an electride, count as an atom's unless the density has a maximum there.", "The values leave out spin–orbit coupling."], "structure": {"cell": {"a": 4.576, "c": 10.051}, "sites": [["Ba", "2g", 0, 0.5, 0.2512], ["Pd", "1a", 0, 0, 0], ["Pt", "1b", 0.5, 0.5, 0], ["Pt", "2g", 0, 0.5, 0.6107], ["As", "1c", 0.5, 0.5, 0.5], ["As", "1d", 0, 0, 0.5], ["As", "2g", 0, 0.5, 0.8735]], "relaxed_in": "r²SCAN", "starting_structure": "a calculated one from the Alexandria database"}, "values": {"mean_charges_e": {"Ba": 1.31, "Pd": -0.23, "Pt": -0.65, "As": -0.11}, "charges_of_unlike_sites_e": {"Pt1": -0.59, "Pt2": -0.68, "As1": 0.0, "As2": 0.0, "As3": -0.22}, "mean_basin_volumes_Å3": {"Ba": 23.6, "Pd": 19.3, "Pt": 22.5, "As": 19.1}}, "ground_state": {"method": "r²SCAN", "program": "our DFT code", "energy_above_hull_meV_per_atom": 49, "magnetic_order": "none"}, "run_times": {"this_property": ["Our DFT code, r²SCAN single point with Bader charges (10 atoms, 432 k-points): 51 s on 4 vCPUs (AMD EPYC)."]}}